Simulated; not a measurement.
{"formula": "NbCr2", "space_group": "Fd-3m", "property": "relaxed structure and ground state", "method": {"name": "vdW-DF-cx", "program": "VASP 6.6.1", "in_general": "The crystal is relaxed with density functional theory in VASP, a plane-wave PAW code, using vdW-DF-cx, a nonlocal van der Waals functional, with spin. DFT starts from a learned potential's guess (PET-MAD or PET-OMat) where that lies near the starting structure, and from the starting structure too where the guess goes far. A few collinear magnetic orders are tried wherever a moment survives, and the relaxation keeps the starting symmetry unless such an order lowers it. All this is at 0 K, for perfectly ordered crystals, without zero-point energy, spin–orbit coupling or a Hubbard U. VASP gives the energies, forces and stresses, and our own optimiser moves the atoms and the cell, with the stress corrected for the finite cutoff."}, "structure": {"origin_choice": 2, "cell": {"a": 6.878}, "sites": [["Nb", "8a", 0.125, 0.125, 0.125], ["Cr", "16d", 0.5, 0.5, 0.5]], "relaxed_in": "vdW-DF-cx", "starting_structure": "a measured one from the Crystallography Open Database", "before_relaxation": {"space_group": "Fd-3m", "origin_choice": 2, "cell": {"a": 6.974}, "sites": [["Nb", "8a", 0.125, 0.125, 0.125], ["Cr", "16d", 0.5, 0.5, 0.5]]}}, "values": {"volume_Å3_per_atom": 13.56, "density_g_per_cm3": 8.04, "formation_energy_eV_per_atom": -0.027, "band_gap_eV": 0.0, "magnetic_order": "none"}, "measured": ["Measured at an unlisted temperature: a = 6.974 Å (Izvestiya Akademii Nauk SSSR, Neorganicheskie Materialy 1, 2205, 1965; COD 1524739). The relaxed volume is 4.1% smaller."], "notes_on_the_results": {"notes": ["Relaxed NbCr₂: space group Fd-3m, 6 atoms in the primitive cell, 13.56 Å³ per atom, 8.04 g/cm³", "Neighbours: Nb has 12 Cr at 2.85 Å and 4 Nb at 2.98 Å. Cr has 6 Cr at 2.43 Å and 6 Nb at 2.85 Å [icosahedron].", "Formation energy: −0.027 eV per atom, from bcc Nb (space group Im-3m) and antiferromagnetic bcc Cr (space group Im-3m).", "Magnetism: no moments. No lower state came from starting with parallel or opposed spins.", "Band gap (vdW-DF-cx): none, so it is a metal. The density of states at the Fermi level, averaged over about 0.1 eV, is 1.20 per eV per atom."]}, "run_times": {"this_calculation": ["VASP, vdW-DF-cx single point, 19 runs: from 25 s (6 atoms, 432 k-points, light settings) to 14 min (12 atoms, 256 k-points, spin-polarised, light settings) on 16 vCPUs, summing to 57 min.", "The learned potential PET-OMat, finite-difference Hessian to precondition DFT's relaxation (6 atoms): 10 s on 4 vCPUs (AMD EPYC).", "VASP, vdW-DF-cx relaxation (6 atoms, 6×6×6 k-mesh, 3 steps): 79 s on 16 vCPUs (AMD EPYC).", "VASP, vdW-DF-cx single point with band energies (6 atoms, 8×8×8 k-mesh, bands at 68 k-points): 57 s on 16 vCPUs (AMD EPYC).", "Together these used 16 vCPU-hours."]}}